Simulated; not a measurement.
{"formula": "VWMo14", "space_group": "Cmmm", "property": "orbital make-up of the electronic states", "method": {"name": "r²SCAN, with Löwdin's projections of the states", "program": "our DFT code", "known_error": "In our tests on 61 crystals, our DFT code and VASP agreed within 0.05 eV on a centre and 1 point on a share nine times in ten, but another choice of orbitals often changes a share by 10 to 60% of itself, and typically moves a centre by 0.1 eV, or by 0.3 for an early metal's d and 0.7 for a metal's p."}, "notes": ["Our DFT code projects the states on free atoms' orbitals, made orthogonal by Löwdin's method, and our own script averages over energy, so counts and shares are approximate.", "A shell's centre is the mean energy of the middle 80% of its filled states, over all its element's atoms, and its marks are the means around their 10% and 90% points. Its count includes its share of the bonds, so a formally empty shell has one too.", "Energies are from the Fermi level, and states are counted down to −17 eV. A shell may have gaps between its marks, so its centre is a mean and needn't be a level. Weight in a distant band can pull a mark far out, and the centre too.", "Densities of states are of both spins, and are converged to about 5%, except beside narrow peaks and in dips. Those at the Fermi level are averaged over about 0.1 eV, so beside a steep edge they take in its tail.", "The rest of the states lies in shells that aren't named, such as most elements' outer s, or in no orbital, as between the atoms. Most metals' empty p shells aren't projected on, so their neighbours' counts and shares take in part of that weight.", "These states are calculated without spin–orbit coupling, which would split W 5d."], "structure": {"cell": {"a": 6.283, "b": 8.886, "c": 8.886}, "sites": [["V", "2a", 0, 0, 0], ["W", "2b", 0.5, 0, 0], ["Mo", "2c", 0.5, 0, 0.5], ["Mo", "2d", 0, 0, 0.5], ["Mo", "4e", 0.25, 0.25, 0], ["Mo", "4f", 0.25, 0.25, 0.5], ["Mo", "8n", 0, 0.2494, 0.2486], ["Mo", "8o", 0.2486, 0, 0.2485]], "relaxed_in": "r²SCAN", "starting_structure": "a calculated one from the Alexandria database"}, "values": {"filled_shells": {"V 3d": {"electrons_per_atom": 3.8, "centre_eV": -1.95, "lower_mark_eV": -4.0, "upper_mark_eV": -0.6}, "W 5d": {"electrons_per_atom": 4.8, "centre_eV": -2.99, "lower_mark_eV": -4.7, "upper_mark_eV": -1.2}, "Mo 4d": {"electrons_per_atom": 5.2, "centre_eV": -2.9, "lower_mark_eV": -4.7, "upper_mark_eV": -1.1}}, "states_at_the_fermi_level_per_eV_per_atom": 0.5, "mean_states_per_eV_per_atom_in_ranges_from_the_fermi_level": {"−1.5 to 0 eV": 0.69, "−0.3 to 0 eV": 0.57, "0 to 0.3 eV": 0.51, "0 to 1.5 eV": 0.9}, "shares_at_the_fermi_level_percent": {"Mo 4d": 76, "V 3d": 7, "W 5d": 4, "the rest": 13}, "states_at_the_fermi_level_per_eV_per_atom_of_its_element": {"V 3d": 0.59, "W 5d": 0.31, "Mo 4d": 0.43}}, "ground_state": {"method": "r²SCAN", "program": "our DFT code", "energy_above_hull_meV_per_atom": 0, "magnetic_order": "none"}, "notes_on_the_results": {"notes": ["Within 1.5 eV of the Fermi level the density of states, per eV and atom and averaged over about 0.1 eV, is highest (1.35) at the lower end of that range. Within 1.5 eV of the Fermi level it is lowest (0.40) at −0.45 eV."]}, "run_times": {"this_property": ["Our DFT code, r²SCAN single point with density of states (16 atoms, 196 k-points, 1,352-point k-mesh for the density of states): 42 s on 16 vCPUs (AMD EPYC)."]}}